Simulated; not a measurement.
{"formula": "TaSe2", "space_group": "R3m", "property": "band gap", "method": {"name": "HSE06, without phonons or spin–orbit coupling", "program": "dft", "known_error": "In our tests HSE06 left no gap in two magnets that are measured to have one of about 1 eV or more."}, "notes": ["The calculation keeps the crystal's symmetry, so it could miss a gap that needs orbitals or charges to order, or atoms to pair.", "Spin–orbit coupling, which is left out, can open a gap in a partly filled 4d or 5d shell.", "An atomic sphere holds only a third to three quarters of a 4d or 5d ion's spin."], "caution": "The crystal's structure or ground state is in some doubt; see the notes after the results.", "structure": {"cell": {"a": 3.469, "c": 38.144}, "sites": [["Ta", "3a", 0, 0, 0], ["Ta", "3a", 0, 0, 0.1662], ["Se", "3a", 0, 0, 0.2903], ["Se", "3a", 0, 0, 0.4561], ["Se", "3a", 0, 0, 0.543], ["Se", "3a", 0, 0, 0.7097]], "relaxed_in": "r²SCAN+rVV10", "starting_structure": "a calculated one from the Materials Project"}, "values": {"band_gap_eV": 0.0, "sizes_of_the_largest_moments_within_atomic_spheres_μB": {"Ta": 0.41}}, "measured": ["Measured on TaSe2 (2H, P63/mmc): band gap 0 eV (a metal, no gap).", "Measured on Se2Ta (phase not stated): band gap 0 eV (a metal, no gap)."], "ground_state": {"method": "r²SCAN+rVV10", "program": "dft", "energy_above_hull_meV_per_atom": 9, "band_gap_eV": 0.0, "magnetic_order": "ferromagnetic"}, "notes_on_the_results": {"notes": ["Neither spin has a gap at the Fermi level in HSE06.", "The remaining notes are on the crystal's structure and ground state.", "The crystal lies 9 meV per atom above another structure of this formula, a measured one (COD 2310532) in space group P6_3/mmc.", "DFT often gives a metal weak moments that the real one lacks, so this one's may not be real.", "The ground state leaves out spin–orbit coupling, which is strong on Ta, and can change or remove the moments, and with them the order and any gap."]}, "run_times": {"this_property": ["HSE06 single point with band energies, with its SCF unconverged (6 atoms, 128 k-points, bands at 9 k-points, spin-polarised): 33 s on 16 vCPUs (AMD EPYC).", "HSE06 single point with band energies, 2 runs (6 atoms, 128 k-points, bands at 9 k-points, spin-polarised): 2.6 to 3.2 min each on 16 vCPUs (AMD EPYC).", "PBEsol+U single point, 4 runs (6 atoms, 21 k-points, spin-polarised): 8 to 16 s each on 4 vCPUs, summing to 45 s.", "PBEsol+U search for the lowest filling of the orbitals (6 atoms, 21 k-points, spin-polarised, light settings): 2.1 min on 4 vCPUs (AMD EPYC).", "Together these used 1.9 vCPU-hours."]}}